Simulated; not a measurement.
{"formula": "CrMn2Zn", "space_group": "P4/mmm", "property": "relaxed structure and formation energy", "method": {"name": "r²SCAN", "program": "dft", "known_error": "On magnetic metals in our tests, it missed measured formation enthalpies by 0.08 eV per atom and volumes by 2% on average. Its competing phases and elements may have used any of our builds. Put on one zero, their energies agreed within 0.13 meV per atom in nine of ten, but about one magnetic run in fifty ended in another state."}, "notes": ["A learned potential took the relaxation's first steps, and DFT finished it. No distortion of lower symmetry was looked for, except any that an order of spins or orbitals brings, so the crystal may be unstable against one.", "The hull is built from a list of measured and predicted phases of these elements, in the same method. Most of those were relaxed by a learned potential and then loosely by DFT, which in a few left the potential's cell as it was.", "In our tests the cohesive energies of 22 transition metals missed by 0.4 eV per atom on average, and a compound carries its elements' errors in proportion.", "The states at the Fermi level are averaged over about 0.1 eV.", "Our list of phases has no other structure of this formula, so none was compared.", "r²SCAN puts the magnetic metals Cr, Fe and Co too low in energy beside many of their compounds, so one that has been made can seem unstable, most of all where that element is among its competing phases. In our tests, the formation energies of CoSb, Co₂P, Zr₂Co, HfCo₂, FeGe, FeSi and Cr₃Si lay about 0.1 to 0.2 eV per atom above measured ones, but those of Pt's alloys with Cr or Fe (CrPt₃, FePt, FePt₃ and Fe₃Pt) lay about as far below.", "r²SCAN can give a metal moments that are too large, or that the real one lacks, and can choose the wrong order.", "r²SCAN's large moments on Mn made several metals' volumes over 5% too large in our tests."], "values": {"formation_energy_eV_per_atom": -0.062, "energy_above_hull_meV_per_atom": 9, "cohesive_energy_eV_per_atom": 2.92, "band_gap_eV": 0.0, "states_at_fermi_level_per_eV_per_atom": 0.51, "unenhanced_sommerfeld_coefficient_mJ_per_K2_per_mol_of_atoms": 1.2, "density_g_per_cm3": 6.66, "volume_Å3_per_atom": 14.15, "magnetic_order": "ferrimagnetic", "kind_of_order_is_decided_in_this_method": true, "net_moment_μB_per_formula_unit": 4.3, "dimensions_of_bonding": 3, "is_polar": false, "nearest_neighbours_Å": {"Cr–Mn": 2.63, "Mn–Zn": 2.64}, "neighbours": {"Cr": "8 Mn at 2.63 Å, 4 Cr at 3.03 Å and 2 Zn at 3.09 Å", "Mn": "4 Cr at 2.63 Å, 4 Zn at 2.64 Å and 6 Mn (4 at 3.03, 1 at 3.07 and 1 at 3.10 Å)", "Zn": "8 Mn at 2.64 Å, 4 Zn at 3.03 Å and 2 Cr at 3.09 Å"}, "lowest_mixture_of_other_formulas": [{"formula": "Mn2Zn", "space_group": "I4/mmm", "share_of_atoms": 0.75, "formation_energy_eV_per_atom": -0.093, "structure_is_from": "our own calculations"}, {"formula": "Cr", "share_of_atoms": 0.25}], "energy_above_that_mixture_meV_per_atom": 9}, "structure": {"cell": {"a": 3.029, "c": 6.172}, "sites": [["Cr", "1a", 0, 0, 0], ["Mn", "2h", 0.5, 0.5, 0.2487], ["Zn", "1b", 0, 0, 0.5]], "relaxed_in": "r²SCAN", "before_relaxation": {"source": "a calculated one from the Alexandria database", "space_group": "P4/mmm", "cell": {"a": 2.924, "c": 5.771}, "sites": [["Cr", "1a", 0, 0, 0], ["Mn", "2h", 0.5, 0.5, 0.2329], ["Zn", "1b", 0, 0, 0.5]]}}, "notes_on_the_results": {"notes": ["The formation energy is relative to antiferromagnetic bcc Cr, antiferromagnetic δ-Mn (lower in r²SCAN than its usual form) and hcp Zn."]}, "run_times": {"relaxation_and_ground_state": ["The learned potential PET-OMat, first guess at the structure, which DFT may not use (4 atoms): 9 s on 4 vCPUs (Intel Xeon).", "r²SCAN single point (4 atoms, 192 k-points, spin-polarised): 6 s on 4 vCPUs (AMD EPYC).", "r²SCAN relaxation, 2 runs (4 atoms, spin-polarised): 15 s (648 k-points, 4 steps) and 20 s (810 k-points, 7 steps) on 4 vCPUs (Intel Xeon).", "r²SCAN relaxation, 5 runs (spin-polarised): from 12 s (8 atoms, 320 k-points, 4 steps) to 30 s (8 atoms, 350 k-points, 14 steps) on 16 vCPUs (AMD EPYC), summing to 1.7 min.", "r²SCAN single point, 14 runs (spin-polarised, light settings): from 5 s (4 atoms, 784 k-points) to 20 s (8 atoms, 400 k-points) on 4 vCPUs, summing to 2.6 min.", "r²SCAN single point, 3 runs (8 atoms, spin-polarised): from 7 s (400 k-points, light settings) to 12 s (756 k-points) on 16 vCPUs (AMD EPYC), summing to 30 s.", "r²SCAN single point with band energies (4 atoms, 3,584 k-points, bands at 337 k-points, spin-polarised): 12 s on 16 vCPUs (AMD EPYC).", "Together these used 52 vCPU-minutes."]}}